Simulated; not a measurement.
{"formula": "Yb2Ti2O7", "space_group": "Fd-3m", "property": "lattice thermal conductivity", "of": {"temperature_K": 600}, "method": {"name": "the phonons' Boltzmann equation with three-phonon, four-phonon and isotope scattering but none by spins, and wave-like tunnelling between branches, on forces from r²SCAN", "program": "The DFT code, phono3py 4.13 and FourPhonon 1.3, with our own scripts for the force constants", "known_error": "In our tests near 300 K, some in PBEsol, crystals that were too anharmonic for this method or had imaginary modes came out at 0.3 to 4 times the measured value."}, "notes": ["The forces are those of the ferromagnetic state that was calculated, at 0 K. Heat that the spins carry is left out, and so is their scattering of phonons. That scattering would lower the lattice's part, above all where the spins are disordered. In our test at 300 K, MnF₂, MnO and MnTe, and NiO and Fe₂O₃ with a U, came out at 0.7 to 1.4 times their measured conductivities, but Cr₂O₃ at 3.4 times.", "Wavevectors q are in the reciprocal axes of the conventional cell.", "The values leave out spin–orbit coupling.", "The remaining notes are on the crystal's structure and ground state.", "r²SCAN binds trivalent Yb too weakly, by about 0.6 eV for each Yb atom beyond its usual error, and divalent YbCl₂ by 0.4, in our tests against measurement. It also puts Yb's filled 4f levels too high, which narrows the gap of a compound of divalent Yb or closes it.", "Beside the open 4f shell of trivalent Ce, Eu or Yb, the gap in r²SCAN usually opens at the 4f levels, and was 4 to 8 times too narrow in our tests on five oxides.", "With spin–orbit coupling a gap in r²SCAN is usually too narrow, so it needn't be nearer the real one than the gap without.", "r²SCAN can choose the wrong magnetic order, or give one to a crystal that really has none."], "caution": "Some of these results are doubtful; see the notes after them.", "structure": {"origin_choice": 2, "cell": {"a": 10.016}, "sites": [["Yb", "16c", 0, 0, 0], ["Ti", "16d", 0.5, 0.5, 0.5], ["O", "8a", 0.125, 0.125, 0.125], ["O", "48f", 0.4185, 0.125, 0.125]], "relaxed_in": "r²SCAN", "starting_structure": "a measured one from the Crystallography Open Database"}, "values": {"conductivity_W_per_m_K": null}, "ground_state": {"method": "r²SCAN", "program": "dft", "energy_above_hull_meV_per_atom": 0, "magnetic_order": "ferromagnetic", "kind_of_order_is_decided_in_this_method": false}, "notes_on_the_results": {"notes": ["The conductivity isn't settled, since at 600 K the calculated widths of its phonons are on average 22.6% of their frequencies, counting none as over 100%, and we trust this perturbation theory only up to 8%. The fitted force constants give no imaginary phonon.", "The solution itself came to 1.81 W/(m K), as a mean over directions. That and the figures below may be far off, and count as no values. In our tests, crystals that were too anharmonic mostly came out at 0.4 to 0.9 times their measured conductivities, but CuI at 4 times. The force constants were fitted to the forces in 32 randomly displaced supercells, with Born charges found by perturbation theory with PBEsol+U, on the crystal as relaxed in that, with a U of 5.4 eV on Yb.", "The heat capacity is 3.38 MJ/(m³ K). In displacements as large as classical thermal motion's, the cubic forces are 20% of the harmonic ones. The strongest bonds set that figure, which says little of a loosely held atom. Over all the modes, most of which carry little heat, the phonons' widths are on average 22.6% of their frequencies. Four-phonon collisions make 28% of the scattering of those that carry the heat.", "Half of the heat is carried by phonons below 127 cm⁻¹, and nine tenths below 422, in a spectrum that reaches 813. Half is carried by free paths of over 0.55 nm, in modes that hold 2.9% of the heat capacity. Half is carried by phonons that are faster than 3.0 km/s, and half by those that live longer than 0.14 ps. These medians follow whichever modes still carry the heat, so more scattering can raise them.", "By frequency, in steps of 50 cm⁻¹ from zero, the shares of the heat are 22, 11, 24, 12, 7, 4, 5, 4, 3 and 4%, with 5% above 500. By branch, counted from the lowest at each wavevector, the first 6 carry 11, 11, 1, 2, 1 and 5%, and the other 60 together 69%.", "These are the 8 modes with the largest shares of the heat on this mesh of 343 wavevectors, each with its number of equivalent wavevectors, its frequency, speed and lifetime, and their joint share: branch 2 at q = (1/7, 1/7, 1/7), ×8, 30 cm⁻¹, 3.1 km/s, 3.9 ps, 6.2%; branch 1 at q = (1/7, 1/7, 1/7), ×8, 30 cm⁻¹, 3.1 km/s, 3.9 ps, 6.2%; branch 6 at q = (2/7, 0, 0), ×6, 59 cm⁻¹, 4.6 km/s, 1.8 ps, 4.3%; branch 1 at q = (2/7, 0, 0), ×6, 32 cm⁻¹, 2.8 km/s, 2.1 ps, 2.0%; branch 2 at q = (2/7, 0, 0), ×6, 32 cm⁻¹, 2.8 km/s, 2.1 ps, 2.0%; branch 1 at q = (2/7, 2/7, 0), ×12, 44 cm⁻¹, 2.5 km/s, 1.6 ps, 1.9%; branch 12 at q = (3/7, 3/7, 1/7), ×24, 124 cm⁻¹, 6.6 km/s, 0.14 ps, 1.8%; branch 13 at q = (4/7, 2/7, 2/7), ×24, 126 cm⁻¹, 5.6 km/s, 0.18 ps, 1.6%. The modes nearest Γ also stand for the longer waves that the mesh misses, so their shares, and those of the lowest frequencies, depend on the mesh. The four-phonon rates are sampled at random, so the lifetime and share of a mode that is scattered mostly that way can be far off.", "It would be 12% higher without four-phonon scattering, the same with one isotope of each element, and the same by relaxation times, which treat every collision as resisting the flow. Tunnelling between modes gives 76% of it, or 1.4 W/(m K), which is left out of the shares of the heat above. Our own correction for the longest sound waves, which phono3py's mesh samples poorly, gives 2% of the conductivity. In grains of 100 nm, whose walls scatter every phonon, it is 1.79 W/(m K), or 99% as much. That includes 1.4 W/(m K) of tunnelling, which was calculated again with the walls' scattering added to the modes' widths. Of the heat in those grains, tunnelling aside, half is carried below 128 cm⁻¹ and nine tenths below 424, and the lowest three branches carry 22%. Tunnelling isn't calculated again for the mean values without four-phonon scattering and with one isotope of each element, but is held at 1.4 W/(m K).", "By the fitted force constants, the lowest optical mode at Γ is 49 cm⁻¹, with 96% of its kinetic energy on Yb; and the lowest mode of the waves that double the cell, at L, is 51 cm⁻¹, moving the atoms mostly across the wavevector, with 100% of its kinetic energy on Yb. A mode can be low because its atoms are heavy, so these shares needn't show which atom is held most loosely.", "At 600 K its phonons are strongly damped. Heat then also shifts their frequencies, which is left out, and can change the value by a third or more.", "Its harmonic spectrum, by frozen waves, isn't settled, since shifts of the atoms by about 0.003 Å changed the energy or the moments by more than harmonic forces allow. So its stability isn't known, and the same may have spoilt the numbers here.", "The remaining notes are on the crystal's structure and ground state.", "The magnetic order is undecided, since the lowest states are too close to rank with confidence.", "The gap depends on the order: in r²SCAN and on the same k-points, another state, with opposed spins and no net moment, has a gap that is 0.08 eV wider."]}, "run_times": {"this_property": ["Drawing of randomly displaced supercells: 2 s on 4 vCPUs (Intel Xeon).", "r²SCAN single point, 36 runs (spin-polarised): from 32 s (66 atoms, 9 k-points) to 3.0 min (110 atoms, 16 k-points) on 16 vCPUs (AMD EPYC), summing to 48 min.", "PBEsol+U single point, 5 runs (22 atoms, spin-polarised): from 11 s (3×3×3 k-mesh, light settings) to 43 s (6×6×6 k-mesh) on 4 vCPUs (AMD EPYC), summing to 2.2 min.", "PBEsol+U search for the lowest filling of the orbitals, 2 runs (22 atoms, 2×2×2 k-mesh, spin-polarised, light settings): 10 to 72 s each on 4 vCPUs (AMD EPYC).", "PBEsol+U relaxation (22 atoms, 4×4×4 k-mesh, spin-polarised, 5 steps): 86 s on 4 vCPUs (AMD EPYC).", "PBEsol+U single point with band energies (22 atoms, 6×6×6 k-mesh, bands at 20 k-points, spin-polarised): 22 s on 16 vCPUs (AMD EPYC).", "PBEsol+U single point with band energies (22 atoms, 6×6×6 k-mesh, bands at 5 k-points, spin-polarised): 56 s on 4 vCPUs (AMD EPYC).", "PBEsol+U DFPT permittivity and Born charges with their ground state (22 atoms, 5×5×5 k-mesh, 6×6×6 k-mesh for the field's response in a reduced basis, spin-polarised): 4.1 min on 16 vCPUs (AMD EPYC).", "phono3py and FourPhonon, phonon Boltzmann transport with three-phonon scattering and randomly sampled four-phonon processes, after a fit of force constants to given forces (22 atoms, 343 three-phonon q-points): 85 s on 16 vCPUs (AMD EPYC).", "Together these used 15 vCPU-hours."]}}